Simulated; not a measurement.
{"formula": "BiMn3(BO3)4", "space_group": "C2", "property": "magnetic ground state among collinear orders", "method": {"name": "r²SCAN+U (U = 1.7 eV on Mn)", "program": "dft", "known_error": "On oxides and halides with a U in our tests, it told rightly whether a magnet has a net moment or is an antiferromagnet in 158 of 184, missed measured ordered moments by 0.3 μB on average, and gave an order to 10 of 11 that really have none. Its competing phases and elements may have used one too. Put on one zero, their energies agreed within 0.13 meV per atom in nine of ten, but about one magnetic run in fifty ended in another state."}, "notes": ["The moments are spins alone, and a site's is that within a sphere whose radius is about 0.4 of its atom's shortest bond.", "A label such as Mn1 counts that element's sites, in the structure's order.", "The values with spin–orbit coupling rest on a further run, with no atom moved and the spins started along c. All the others leave it out.", "In our tests on oxides, the gap in r²SCAN with a U missed measured ones by 0.5 eV on average, and was about as often too wide as too narrow.", "With a U, an order of the d orbitals can distort a crystal far more than it really does."], "caution": "Some of these results are doubtful; see the notes after them.", "structure": {"cell": {"a": 7.41, "b": 9.269, "c": 6.497, "beta": 113.15}, "sites": [["Bi", "2a", 0, 0, 0], ["Mn", "2a", 0, 0.4293, 0], ["Mn", "4c", 0.2195, 0.7622, 0.541], ["B", "2b", 0, 0.043, 0.5], ["B", "2b", 0, 0.4779, 0.5], ["B", "4c", 0.2174, 0.7169, 0.0546], ["O", "2b", 0, 0.6291, 0.5], ["O", "2b", 0, 0.8941, 0.5], ["O", "4c", 0.0871, 0.4104, 0.3761], ["O", "4c", 0.092, 0.1101, 0.381], ["O", "4c", 0.161, 0.7973, 0.195], ["O", "4c", 0.1959, 0.2787, 0.0762], ["O", "4c", 0.2, 0.5683, 0.038]], "relaxed_in": "r²SCAN+U (U = 1.7 eV on Mn)", "starting_structure": "a calculated one from the Alexandria database"}, "values": {"magnetic_order": "ferrimagnetic", "kind_of_order_is_decided_in_this_method": false, "net_moment_μB_per_formula_unit": 4.0, "magnetisation_T": 0.23, "site_moments_μB": {"Mn1": 3.35, "Mn2": [3.36, -3.36], "O6": [0.01, -0.04], "O3": [0.04, 0.02], "O5": [0.04, -0.04]}, "with_spin_orbit": {"sizes_of_spin_moments_μB": {"Mn": 3.35}, "net_spin_moment_μB_per_formula_unit": 4.0}, "without_it_on_the_same_k_points": {"sizes_of_spin_moments_μB": {"Mn": 3.35}, "net_spin_moment_μB_per_formula_unit": 4.0}, "list_of_orders_from_another_structure_or_filling": [{"order": "parallel spins", "energy_meV_per_magnetic_atom": 0}, {"order": "spins opposed in none of the Mn–Mn pairs at 3.23 Å and 2/3 at 4.40 Å", "energy_meV_per_magnetic_atom": 14.5}, {"order": "spins opposed in 1/6 of the Mn–Mn pairs at 3.23 Å and 1/6 at 4.40 Å", "energy_meV_per_magnetic_atom": 39}, {"order": "spins opposed in 1/3 of the Mn–Mn pairs at 3.23 Å and 1/3 at 4.40 Å", "energy_meV_per_magnetic_atom": 58}, {"order": "the ground state's order (spins opposed in 2/3 of the Mn–Mn pairs at 3.23 Å and 2/3 at 4.40 Å)", "energy_meV_per_magnetic_atom": 100}, {"order": "spins opposed in all of the Mn–Mn pairs at 3.23 Å and 1/3 at 4.40 Å", "energy_meV_per_magnetic_atom": 163}]}, "ground_state": {"method": "r²SCAN+U", "program": "dft", "energy_above_hull_meV_per_atom": 24}, "notes_on_the_results": {"notes": ["By their coarse meshes of k-points, the list's energies can be several meV off.", "The runs in the list of orders had another structure, spin state or filling of the orbitals than the ground state, so their energies don't measure the coupling of its spins.", "The crystal's relaxation began in space group R32 with 20 atoms in the primitive cell, and didn't keep that symmetry.", "The magnetic order is undecided, since most of the net moment is that of Mn spins, alone or in chains or layers, on which the other spins' couplings largely cancel, and no order was obtained that differs only in that these alternate. The values are for the one that ends lowest. Spins are opposed in all of the Mn2–Mn2 pairs at 3.08 Å and in half of the Mn1–Mn2 pairs at 3.28 Å.", "This is the lowest state found from nine collinear starts. The list's distances and energies, per Mn, are from rougher runs with fewer k-points, on the structure to which parallel spins first relaxed. With the two compared states relaxed and with the full k-points, this state lies 3.8 meV per Mn below parallel spins. The list leaves out further states, from +66 up.", "This order ends lower than in the list, after a relaxation that strains the crystal by up to 6.3% and shifts atoms by up to 0.14 Å.", "Parallel spins gain 203 meV per Mn by a distortion that changes the crystal's symmetry, to which an opposed order led, and the comparison allows for that.", "The electrons with a U may settle in several states, and this is the lowest that a search found in this cell. The orbitals with a U have less symmetry than the starting structure, and the atoms were free to follow."]}}